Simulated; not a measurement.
{"formula": "TlFeVSe3", "space_group": "P2_1/m", "property": "refractive index and optical absorption", "method": {"name": "r²SCAN by independent particles, moved to HSE06's gap, without excitons, local fields, phonons or spin–orbit coupling", "program": "dft", "known_error": "We have no test on magnets, and in our tests on 54 other crystals with direct gaps over 1.2 eV, it missed the refractive index measured below the gap by 3% on average."}, "notes": ["In a magnet one shift for all transitions is crude, and those within an ion's own shell, which colour many such crystals, are missing. If p, d or f levels of Tl form a band edge, spin–orbit coupling mixes them, which can brighten a weak or forbidden transition, though not one that parity forbids.", "HSE06 can open a false gap in a magnetic chalcogenide, pnictide or intermetallic compound of V, Cr, Fe, Co or Ni that is really a metal, or make a real gap far too wide: in one of our tests three times the measured one.", "The onsets share the error of HSE06's gap. In our tests on 44 magnetic insulators of 3d metals, HSE06 missed the measured gap, mostly an edge of absorption, by 0.7 eV on average, and was usually too wide.", "The remaining notes are on the crystal's structure and ground state.", "r²SCAN's large moments can open a gap in a chalcogenide or pnictide of Fe, Co or Ni that is really a metal, as FeSe is, though a real gap may also be over twice as wide.", "r²SCAN can choose the wrong magnetic order, or give one to a crystal that really has none."], "caution": "Some of these results are doubtful; see the notes after them.", "structure": {"cell": {"a": 8.247, "b": 3.789, "c": 9.855, "beta": 113.6}, "sites": [["Tl", "2e", 0.0184, 0.25, 0.2431], ["Fe", "2e", 0.4627, 0.25, 0.8741], ["V", "2e", 0.5399, 0.25, 0.3378], ["Se", "2e", 0.2365, 0.25, 0.6377], ["Se", "2e", 0.3299, 0.25, 0.0568], ["Se", "2e", 0.657, 0.25, 0.6254]], "relaxed_in": "r²SCAN", "starting_structure": "a calculated one from the Alexandria database"}, "values": {"refractive_index_at_long_wavelengths": 3.48, "electronic_permittivity": 12.1, "refractive_index_at_589_nm": 3.5, "refractive_index_at_589_nm_by_polarisation": {"at 6° from c": 3.5, "along b": 3.39, "nearly perpendicular to the bc plane": 3.63}, "birefringence_at_long_wavelengths": 0.427, "birefringence_at_589_nm": 0.238, "abbe_number": null, "onset_of_direct_absorption_at_1_per_μm_eV": 0.87, "onset_above_band_gap_eV": 0.09, "onset_of_direct_absorption_at_10_per_μm_eV": 1.32, "direct_absorption_at_589_nm_per_μm": 17, "efficiency_of_an_ideal_solar_cell_0.5_μm_thick_by_direct_absorption_percent": 23.8}, "ground_state": {"method": "r²SCAN", "program": "dft", "energy_above_hull_meV_per_atom": 0, "magnetic_order": "antiferromagnetic"}, "notes_on_the_results": {"notes": ["Every transition is moved up by 0.24 eV, which makes the least direct gap 0.84 eV, as in HSE06. The band gap in HSE06 is 0.78 eV, and without phonons nothing is absorbed between the two.", "The transition across r²SCAN's least direct gap is forbidden or nearly so: its Kane energy 2|p|²/m is under 0.01 eV. The first transition at that point whose mean Kane energy is 1 eV or more lies 2.40 eV higher.", "The polarisations' onsets lie close together: their spread, from where one reaches 1 per μm to where all do, is 0.02 eV.", "Up to 8 eV, the mean ε₂, smoothed by 0.1 eV, has peaks of 7.8 at 1.7 eV, 8.6 at 2.4 eV and 10 at 4.2 eV.", "Light of 589 nm lies above the direct gap, so the index there is the real part of a complex one, which we haven't tested and which can change fast with the wavelength. The mean index rises by 0.1368 from 656 to 486 nm, for an Abbe number of 18.4, which doesn't count, since the crystal absorbs at or near those wavelengths.", "Sunlight (AM1.5G) offers 55.7 mA/cm² above the band gap of 0.78 eV, of which a film 500 nm thick on a mirror, with no reflection at its front, absorbs 52.1 by direct transitions. With only the radiative loss of a perfect absorber with that gap, a film's efficiency would be 23.8%.", "The remaining notes are on the crystal's structure and ground state.", "The ground state's band edges weren't searched for again with spin–orbit coupling, so its gap with that may be too wide."]}, "run_times": {"this_property": ["HSE06 single point with band energies, 2 runs (24 atoms, 18 k-points, bands at 13 k-points, spin-polarised): 2.9 to 3.0 min each on 32 vCPUs (Intel Xeon).", "PBEsol+U single point, 4 runs (24 atoms, 6 k-points, spin-polarised): 17 to 25 s each on 4 vCPUs (Intel Xeon), summing to 82 s.", "PBEsol+U search for the lowest filling of the orbitals (24 atoms, 6 k-points, spin-polarised, light settings): 4.6 min on 4 vCPUs (Intel Xeon).", "r²SCAN single point with independent-particle optics (24 atoms, 72 k-points, 324 bands, k·p interpolation between the k-points, spin-polarised): 3.3 min on 16 vCPUs (Intel Xeon).", "r²SCAN single point with independent-particle optics (24 atoms, 72 k-points, 1 k-point for the optics, 75 empty bands, spin-polarised): 3.4 min on 16 vCPUs (Intel Xeon).", "Together these used 5.3 vCPU-hours."]}}